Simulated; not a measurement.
{"formula": "La4Ir2Sn3Ge2", "space_group": "C2/m", "property": "optical response and colour of a metal", "method": {"name": "r²SCAN", "program": "dft", "known_error": "In our tests on 21 metals, its reflectance near 633 nm missed the measured one by 4 percentage points in the median, but by 19 to 28 in copper, TiN and AuAl₂, and in an earlier test by 38 in VN."}, "notes": ["The spectrum is that of independent particles, without local fields or spin–orbit coupling. The free electrons' damping isn't calculated, but taken as 0.1 eV. The transitions between bands are smeared by 0.1 eV, and their lifetimes, which would smooth peaks and dips, are left out.", "A reflectance is a flat surface's at normal incidence, and the colour is that of its mirror reflection in daylight. They and ε are means over polarisations. The film is free-standing and has that mean ε, and the sunlight is AM1.5G. The sphere is far smaller than the wavelength, and a value for a range is a mean over photon energy.", "r²SCAN misplaces the f levels of La, so the transitions from or to them are unreliable.", "The lowest plasmon is taken as the first energy at which ε₁ rises through zero with an ε₂ under 2, or under 5 if that zero is sharp. The strongest peak of energy loss can lie far higher. Over 8 eV ε₁ often grazes zero, so the plasmon can be many eV wide, and another zero could have counted. Its energy hasn't been tested against measurement."], "values": {"unscreened_plasma_energy_of_free_electrons_eV": 2.7, "least_unscreened_plasma_energy_over_polarisations_eV": 1.58, "polarisation_of_plasmon_and_onset": "in the direction in which the crystal conducts best", "lowest_plasmon_eV": 13.82, "interband_onset_eV": null, "reflectance_percent": {"450 nm": 45, "550 nm": 47, "633 nm": 49, "650 nm": 49}, "permittivity_at_633_nm": {"ε1": 4.0, "ε2": 19}, "interband_ε2": {"0.5 eV": 30, "0.75 eV": 22, "1 eV": 23, "1.25 eV": 21, "1.5 eV": 21, "2 eV": 18, "3 eV": 13, "5 eV": 8.7}, "colour_CIELAB": {"L*": 74, "a*": 1, "b*": 3, "C*": 3}, "sunlight_absorbed_by_an_opaque_piece_percent": 50, "daylight_through_a_10_nm_film_percent": 27, "width_of_hyperbolic_range_eV": 0.0, "absorption_of_a_small_sphere_in_water_um2_per_um3": {"400 to 700 nm": 14, "700 to 1350 nm": 5.4}, "mean_interband_ε2_from_800_to_2500_nm": 22}, "structure": {"cell": {"a": 14.42, "b": 4.578, "c": 10.89, "beta": 128.1}, "sites": [["La", "4i", 0.0696, 0, 0.738], ["La", "4i", 0.3321, 0, 0.7221], ["Ir", "4i", 0.2295, 0, 0.1304], ["Sn", "2a", 0, 0, 0], ["Sn", "4i", 0.3783, 0, 0.4494], ["Ge", "4i", 0.3422, 0, 0.0184]], "relaxed_in": "r²SCAN", "starting_structure": "a calculated one, made by putting other elements into a structure from the Materials Project or the Crystallography Open Database and relaxing it with the learned potential PET-OMat"}, "ground_state": {"method": "r²SCAN", "program": "dft", "energy_above_hull_meV_per_atom": 54, "magnetic_order": "none"}, "notes_on_the_results": {"notes": ["The free electrons' plasma energy is 2.70 eV (3.3 along b, 2.9 at 6° from a and 1.6 nearly perpendicular to the ab plane). The plasmon is given for light polarised in the direction in which the crystal conducts best. That polarisation's ε₁ first rises through zero at 1.04 eV, but with an ε₂ of 20 that is too damped to count as a plasmon. The lowest zero that is sharp, or has little loss, is the plasmon at 13.82 eV.", "For light polarised in the direction in which the crystal conducts best, the ε₂ of the transitions between bands is already over 1 at 0.3 eV, the lowest energy that is looked at, so no onset is given. A clear window, in which it stays under 1 just above the plasmon, is looked for only where the plasmon lies under 5 eV.", "At 633 nm, by axis, ε is 0.99 + 24i at 11° from a, 4.4 + 16i along b and 6.6 + 16i at 49° from c. Depending on the polarisation, the reflectance runs from 46 to 56%, a contrast of 10 points.", "The absorption of a small sphere of it in water has no strong, clear peak between 0.5 and 5 eV, but rises to 59 μm² per μm³ by 5 eV. The sphere's plasmon needs ε₁ near −3.5 and a small ε₂.", "From 3.73 eV to 4.80 eV, ε₁ is negative for one polarisation and positive for another, and that is the widest of several such stretches. But to count as hyperbolic it has to be larger in size than ε₂ in both, and no such range is 0.05 eV wide. Within that stretch it comes nearest at 4.44 eV, where ε is −1.4 + 11i at 11° from c and 0.86 + 9.3i along b."]}, "run_times": {"this_property": ["r²SCAN single point with independent-particle optics (11 atoms, 225 k-points, 212 bands, k·p interpolation between the k-points): 82 s on 16 vCPUs (AMD EPYC)."]}}